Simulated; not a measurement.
{"formula": "Cs2U3OsO12", "space_group": "R-3m", "property": "altermagnetism and spin splitting", "method": {"name": "r²SCAN", "program": "dft", "known_error": "Its classing of a given order agreed with a second analysis for all 137 antiferromagnets in our tests, so it is as sure as the calculated order and structure."}, "notes": ["These values belong to the calculated collinear order, which may well not be the real one, and another order would have others.", "In the calculated order, spins are parallel out to 6.52 Å, and opposed in half of the Os–U pairs at 6.74 Å and in all of the U–U pairs at 6.81 Å. The real crystal's pattern can be another.", "The values leave out spin–orbit coupling.", "The remaining notes are on the crystal's structure and ground state.", "A partly filled 5f shell has several states in r²SCAN, and a calculation can end in one that is up to 0.1 eV per atom above the lowest, with another gap and another ranking of the magnetic orders.", "The moments on uranium are the spins alone, without the orbital moment, which opposes the spin and is usually as large or larger. The real moments on uranium, and their order, may be quite different, or they may vanish.", "Without a U, r²SCAN can turn an insulating oxide or halide with moments into a metal.", "The magnetic orders were compared without spin–orbit coupling, which is strong on Os, and can change which is lowest.", "r²SCAN can give a metal moments that are too large, or that the real one lacks, and can choose the wrong order."], "caution": "The crystal's structure or ground state is in some doubt; see the notes after the results.", "structure": {"cell": {"a": 7.861, "c": 18.331}, "sites": [["Cs", "6c", 0, 0, 0.3716], ["U", "9d", 0.5, 0, 0.5], ["Os", "3a", 0, 0, 0], ["O", "18h", 0.1174, 0.8826, 0.9403], ["O", "18h", 0.1273, 0.8727, 0.1939]], "relaxed_in": "r²SCAN", "starting_structure": "a calculated one from the Alexandria database"}, "values": {"is_altermagnet": false, "largest_spin_moment_within_a_sphere_μB": 1.26}, "ground_state": {"method": "r²SCAN", "program": "dft", "energy_above_hull_meV_per_atom": 20, "magnetic_order": "antiferromagnetic", "kind_of_order_is_decided_in_this_method": false}, "notes_on_the_results": {"notes": ["It isn't an altermagnet, since a translation takes one spin's atoms to the other's, which makes the two spins' bands the same at every k-point. None of the orders that were searched is one.", "The remaining notes are on the crystal's structure and ground state.", "The magnetic order is undecided, since the lowest states are too close to rank with confidence.", "In its magnetic order, a distortion strains the crystal by up to 0.3% and shifts atoms by up to 0.03 Å, which is averaged out in the structure that is given.", "The ground state's Fermi level lies less than 0.1 eV above a gap of about 0.6 eV, with 2 electrons between them for every 36 atoms, and less than 0.1 eV below a gap of about 0.3 eV, with 2 holes between them for every 36 atoms. r²SCAN puts the filled 5f levels of uranium too high and the empty ones too low, which can close a gap."]}}